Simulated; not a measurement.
{"formula": "Co2As2O7", "space_group": "Cm", "property": "electric field gradients and quadrupole couplings", "method": {"name": "r²SCAN+U (U = 2.3 eV on Co)", "program": "dft", "known_error": "In our tests on 74 crystals, none a known magnet or with a U, 83 quadrupole couplings lay typically 10% from the measured ones, but small ones can be far off, and in four salts with nearly degenerate d orbitals Fe's Mössbauer splittings were mostly 1.6 to 3 times too large."}, "notes": ["The gradients are for atoms at rest. Vzz is the tensor's principal value of largest size. A coupling is the size of eQVzz/h, for the isotope's tabulated quadrupole moment Q (Stone, IAEA, INDC(NDS)-0833, 2021). A site's number counts its element's sites in the structure's order.", "The gradients are those of the magnetic state, whose order, uneven filling of the orbitals or slight distortion can give a site a gradient or an asymmetry that the structure's symmetry forbids. Where it makes a site's atoms differ, the largest is given. An NQR line leaves out the hyperfine field of that order, which would split it.", "The remaining notes are on the crystal's structure and ground state.", "In our tests on oxides, the gap in r²SCAN with a U missed measured ones by 0.5 eV on average, and was about as often too wide as too narrow.", "r²SCAN+U can choose the wrong magnetic order, or give one to a crystal that really has none."], "caution": "The crystal's structure or ground state is in some doubt; see the notes after the results.", "values": {"sites": {"Co": {"Vzz_1e21_V_per_m2": 8.8, "asymmetry": 0.44, "isotope": "59Co", "quadrupole_coupling_size_MHz": 89.4, "highest_NQR_line_MHz": 18.8}, "As1": {"Vzz_1e21_V_per_m2": 17.6, "asymmetry": 0.03, "Vzz_axis": "towards a neighbouring O", "isotope": "75As", "quadrupole_coupling_size_MHz": 132, "highest_NQR_line_MHz": 66.1}, "As2": {"Vzz_1e21_V_per_m2": 12.2, "asymmetry": 0.14, "Vzz_axis": "at 76° to its shortest bond (to O)", "isotope": "75As", "quadrupole_coupling_size_MHz": 91.7, "highest_NQR_line_MHz": 46.0}, "O1": {"Vzz_1e21_V_per_m2": 14.2, "asymmetry": 0.38, "isotope": "17O", "quadrupole_coupling_size_MHz": 8.8, "highest_NQR_line_MHz": 2.57}, "O2": {"Vzz_1e21_V_per_m2": 16.9, "asymmetry": 0.15, "isotope": "17O", "quadrupole_coupling_size_MHz": 10.5, "highest_NQR_line_MHz": 3.13}, "O3": {"Vzz_1e21_V_per_m2": 12.3, "asymmetry": 0.16, "isotope": "17O", "quadrupole_coupling_size_MHz": 7.62, "highest_NQR_line_MHz": 2.27}, "O4": {"Vzz_1e21_V_per_m2": 13.3, "asymmetry": 0.51, "isotope": "17O", "quadrupole_coupling_size_MHz": 8.26, "highest_NQR_line_MHz": 2.37}, "O5": {"Vzz_1e21_V_per_m2": 14.1, "asymmetry": 0.37, "isotope": "17O", "quadrupole_coupling_size_MHz": 8.72, "highest_NQR_line_MHz": 2.55}}}, "structure": {"cell": {"a": 6.539, "b": 8.54, "c": 4.79, "beta": 102.24}, "sites": [["Co", "4b", 0, 0.1922, 0], ["As", "2a", 0.252, 0, 0.6052], ["As", "2a", 0.7212, 0, 0.4146], ["O", "2a", 0.1162, 0, 0.2645], ["O", "2a", 0.5135, 0, 0.5775], ["O", "2a", 0.9117, 0, 0.715], ["O", "4b", 0.2248, 0.3377, 0.2201], ["O", "4b", 0.2534, 0.168, 0.7908]], "relaxed_in": "r²SCAN+U (U = 2.3 eV on Co)", "starting_structure": "a calculated one from the Materials Project"}, "ground_state": {"method": "r²SCAN+U", "program": "dft", "energy_above_hull_meV_per_atom": 19, "magnetic_order": "antiferromagnetic"}, "notes_on_the_results": {"notes": ["By Löwdin's projections, As1's p orbital along the axis of Vzz holds 0.64 electrons, and the two across it 0.66 each on average; As2's p orbital along the axis of Vzz holds 0.64 electrons, and the two across it 0.66 each on average. These counts move charge from anions to cations, so they compare only between sites with like neighbours, and to about 0.03 electron. In our tests an imbalance of under 0.2 electron followed the gradient poorly.", "The remaining notes are on the crystal's structure and ground state.", "The crystal's relaxation began in space group P1 with 11 atoms in the primitive cell, and ended within 0.03 Å of the higher symmetry of space group Cm.", "Another structure of this formula, a measured one (COD 2104872) in space group P-1, lies 6 meV per atom below the crystal.", "The electrons with a U may settle in several states, and this is the lowest that a search found in this cell."]}, "run_times": {"this_property": ["r²SCAN+U single point with electric field gradients (22 atoms, 168 k-points, spin-polarised): 1.9 min on 16 vCPUs (AMD EPYC).", "r²SCAN+U single point (22 atoms, 168 k-points, spin-polarised): 77 s on 16 vCPUs (AMD EPYC).", "Together these used 50 vCPU-minutes."]}}